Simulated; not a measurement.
{"formula": "YScPd2Al4", "space_group": "Amm2", "property": "orbital make-up of the electronic states", "method": {"name": "r²SCAN, with Löwdin's projections of the states", "program": "our DFT code", "known_error": "In our tests on 61 crystals, our DFT code and VASP agreed within 0.05 eV on a centre and 1 point on a share nine times in ten, but another choice of orbitals often changes a share by 10 to 60% of itself, and typically moves a centre by 0.1 eV, or by 0.3 for an early metal's d and 0.7 for a metal's p."}, "notes": ["Our DFT code projects the states on free atoms' orbitals, made orthogonal by Löwdin's method, and our own script averages over energy, so counts and shares are approximate.", "A shell's centre is the mean energy of the middle 80% of its filled states, over all its element's atoms, and its marks are the means around their 10% and 90% points. Its count includes its share of the bonds, so a formally empty shell has one too.", "Energies are from the Fermi level, and states are counted down to −12 eV, or −17 for Y 4d, Sc 3d and Al 3p. A shell may have gaps between its marks, so its centre is a mean and needn't be a level. Weight in a distant band can pull a mark far out, and the centre too.", "Densities of states are of both spins, and are converged to about 5%, except beside narrow peaks and in dips. Those at the Fermi level are averaged over about 0.1 eV, so beside a steep edge they take in its tail.", "The rest of the states lies in shells that aren't named, such as most elements' outer s, or in no orbital, as between the atoms. Most metals' empty p shells aren't projected on, so their neighbours' counts and shares take in part of that weight.", "The d shells of Y and Sc are wide enough to take in part of the neighbours' states, so their weight in the filled states and at the Fermi level can be too high."], "values": {"filled_shells": {"Y 4d": {"electrons_per_atom": 2.2, "centre_eV": -2.36, "lower_mark_eV": -6.0, "upper_mark_eV": -0.3}, "Sc 3d": {"electrons_per_atom": 1.7, "centre_eV": -1.74, "lower_mark_eV": -5.2, "upper_mark_eV": -0.2}, "Pd 4d": {"electrons_per_atom": 9.3, "centre_eV": -4.0, "lower_mark_eV": -5.2, "upper_mark_eV": -2.6}, "Al 3p": {"electrons_per_atom": 2.3, "centre_eV": -2.85, "lower_mark_eV": -6.4, "upper_mark_eV": -0.5}}, "states_at_the_fermi_level_per_eV_per_atom": 0.43, "mean_states_per_eV_per_atom_in_ranges_from_the_fermi_level": {"−1.5 to 0 eV": 0.55, "−0.3 to 0 eV": 0.55, "0 to 0.3 eV": 0.34, "0 to 1.5 eV": 0.47}, "shares_at_the_fermi_level_percent": {"Al 3p": 35, "Sc 3d": 26, "Y 4d": 21, "Pd 4d": 7, "the rest": 11}, "states_at_the_fermi_level_per_eV_per_atom_of_its_element": {"Y 4d": 0.72, "Sc 3d": 0.9, "Pd 4d": 0.12, "Al 3p": 0.31}}, "structure": {"cell": {"a": 6.828, "b": 4.251, "c": 9.979}, "sites": [["Y", "2a", 0, 0, 0], ["Sc", "2b", 0.5, 0, 0.1446], ["Pd", "2a", 0, 0, 0.2821], ["Pd", "2b", 0.5, 0, 0.865], ["Al", "4c", 0.2033, 0, 0.711], ["Al", "4c", 0.3061, 0, 0.4294]], "relaxed_in": "r²SCAN", "starting_structure": "a calculated one from the Open Quantum Materials Database"}, "ground_state": {"method": "r²SCAN", "program": "our DFT code", "energy_above_hull_meV_per_atom": 10, "magnetic_order": "none"}, "notes_on_the_results": {"notes": ["Within 1.5 eV of the Fermi level the density of states, per eV and atom and averaged over about 0.1 eV, is highest (0.89) at +1.25 eV. Within 1.5 eV of the Fermi level it is lowest (0.20) at +0.50 eV."]}, "run_times": {"this_property": ["Our DFT code, r²SCAN single point with density of states (8 atoms, 405 k-points, 2,890-point k-mesh for the density of states): 32 s on 16 vCPUs (AMD EPYC)."]}}